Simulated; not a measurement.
{"step": "Al(CH3CH(CH2)CH3)2Cl* → Al(CH3CH(CH2)CH3)Cl* + CH3CH(CH2)CH3*", "abbreviations": {"CH3CH(CH2)CH3": "isobutyl, C4H9"}, "face": "RhAl(110)", "about": "Part of a network of reactions for the thermal atomic layer deposition of RhAl on itself. The slab was cut from the crystal at rev-vdW-DF2's lattice (a = 2.990 Å), and is 6.4 Å thick, with its lowest 50% of atoms held and Al and Rh outermost. In rev-vdW-DF2 it had the lowest surface energy of 8 endings of 5 low-index faces that aren't polar, each in its smallest cell, at chemical potentials midway between those of the film's equilibria with its two neighbouring solids. In rev-vdW-DF2's tests of this slab with Cl, CO and an adatom, a finer k-mesh than the energies' moved an energy of adsorption by up to 0.04 eV (2.3%), a wider cell (where the site was the same) by 0.009 eV (0.5%), and more held layers by 0.06 eV (3.7%), where the percentages are of those energies' mean size.", "method": "Plane-wave PAW DFT in our DFT code. rev-vdW-DF2 made the structures and vibrations, from starts that learned potentials proposed, and r²SCAN+rVV10, optB88-vdW and RPBE are single points on those structures. optB88-vdW is close kin to rev-vdW-DF2, so their agreement shows little, and RPBE has no dispersion, so it binds large fragments too weakly. A star marks what is adsorbed. Each fragment is alone in its cell on a clean face, where a film that grows is crowded and rough. Energies are electronic, with no zero-point energy unless they say so. The slab is Al56Rh56, with its lowest 56 atoms held, in a cell of 1.77 nm² by 27.5 Å, with a dipole correction. Its k-mesh is 2×2 shifted for structures and 2×2 shifted for energies, which are extrapolated from a Gaussian smearing of 0.2 eV. Each energy had a search for lower electronic states. rev-vdW-DF2's also tested for a magnet, and the other methods have spin only where it found one. Wavenumbers are with the slab held still, so by the reduced mass the stretch of a bond to one of its atoms is too low, by up to about half where that atom is much the lighter. Reactants and products are each at their lowest found, and apart, from runs that aren't among those timed here. Free molecules and solids were relaxed in rev-vdW-DF2 too, in cells and meshes of their own, and each method has one cutoff for them and the slab. Atoms count as bonded within 1.22 times the sum of their covalent radii plus 0.1 Å, and hollows of different stacking aren't told apart.", "search": "The learned potential PET-MAD began 18 scans and 40 guesses with the bonds half made, and refined the lowest, which it also tried at 24 other places. Another learned potential climbed from 32 copies of the lowest tops. DFT tried 4 of the lowest paths, and a lower one may exist. Moves between sites and conformers are taken to be faster than the step. One calculator jumped between all these structures, which is the likely cause of any warning on its trajectory's energy.", "known_errors": ["Against 15 barriers of small molecules on Ru, Rh, Ir and NiAl, derived from measurements (three are those of functionals that match molecular beams, one of them RPBE), the mean absolute error was 0.41 eV (46% of the mean size) in rev-vdW-DF2, 0.50 (55%) in r²SCAN+rVV10, 0.35 (39%) in optB88-vdW and 0.16 (18%) in RPBE. On average rev-vdW-DF2 put the 7 from the gas 0.56 eV (77%) too low, the 5 splittings on the surface 0.29 eV (31%) too low and the 3 recombinations 0.28 eV (22%) too high. In rev-vdW-DF2, 29 differences between them of over 0.2 eV (0.87 on average) were 58% off, and 86% had the right sign. So rev-vdW-DF2 missed our pass mark (0.2 eV and 25%, with differences under 50% off and 85% right in sign). RPBE met it. Trends between faces are barely tested. No measured case had a halogen, a precursor or a large ligand, or was on Mo or a silicide.", "In all 26 whole reactions that were checked against tabulated enthalpies (of metal halides, carbonyls and RuO₄), all four methods put the way from the gaseous precursor to the film too far uphill, by a mean 1.6 to 1.9 eV a molecule (47% to 57% of the mean size). Their spread doesn't show this error, and how it's shared among the steps is unknown.", "A random 162 steps were searched again on PET-MAD alone, about three times as hard and from another seed. In rev-vdW-DF2 its top was over 0.1 eV lower (about 14% of a typical barrier) in 24, and that much higher in 11. Only 10 of the lower ones were converged saddles that lead to the products, and those were at most 0.5 eV lower.", "As a test of the program alone, VASP made r²SCAN+rVV10 single points on the same structures for 1099 steps of smaller fragments without spin. Its barriers differed from our DFT code's by a mean 0.004 eV (0.6% of their mean size), and by at most 0.03."], "outcome": "The top is a saddle that was converged on DFT's forces, with a negative curvature along its mode. DFT relaxations from its two sides gave the structures before and after it. Those could stop at 0.05 eV/Å, so either may be a shelf and no true minimum.", "top_above_the_reactants_eV": {"rev-vdW-DF2": 0.47, "r²SCAN+rVV10": 0.55, "optB88-vdW": 0.51, "RPBE": 0.24, "range": "0.31 eV, 70% of their mean size (0.08 eV without RPBE)"}, "top_above_the_free_molecule_eV": {"rev-vdW-DF2": -1.64, "r²SCAN+rVV10": -1.87, "optB88-vdW": -1.65, "RPBE": 0.08, "range": "1.95 eV, 149% of their mean size (0.23 eV without RPBE)", "signs": "differ, but only by RPBE's"}, "rates": {"about": "By transition-state theory, at kT/h over the highest in free energy of the top and the two sides, with no tunnelling, diffusion or count of equivalent paths. Where two fragments meet, a constant is per site, and is to be multiplied by both coverages. The adsorbate's atoms vibrate harmonically on a rigid slab, with imaginary modes and those under 50 cm⁻¹ raised to that, which understates the entropy of what is loosely bound.", "°C": [200, 300, 400], "forward": {"rev-vdW-DF2_zero_point_change_to_the_top_eV": 0.06, "rev-vdW-DF2_prefactor_over_the_top_at_300_°C_per_s": "6.1e+12", "log10_rate_constant_per_s": {"rev-vdW-DF2": [7.1, 8.1, 8.8], "r²SCAN+rVV10": [6.3, 7.5, 8.3], "optB88-vdW": [6.7, 7.8, 8.5], "RPBE": [9.6, 10.2, 10.6], "range": [3.3, 2.7, 2.3], "range_without_RPBE": [0.8, 0.6, 0.5]}}, "backward": {"rev-vdW-DF2_zero_point_change_to_the_top_eV": 0.01, "rev-vdW-DF2_prefactor_over_the_top_at_300_°C_per_s": "9.4e+11", "log10_rate_constant_per_s": {"rev-vdW-DF2": [6.8, 7.7, 8.3], "r²SCAN+rVV10": [7.1, 7.9, 8.5], "optB88-vdW": [6.7, 7.7, 8.3], "RPBE": [5.2, 6.4, 7.2], "range": [1.9, 1.5, 1.3], "range_without_RPBE": [0.4, 0.2, 0.2]}}, "from_the_gas": {"about": "Of an ideal gas that is trapped at every collision, and then either leaves or takes this step, on 15 sites a nm².", "collisions_per_site_and_s_at_10_Pa": [6100.0, 5500.0, 5100.0], "log10_chance_per_collision": {"rev-vdW-DF2": [0.0, 0.0, 0.0], "r²SCAN+rVV10": [0.0, 0.0, 0.0], "optB88-vdW": [0.0, 0.0, 0.0], "RPBE": [-7.4, -7.2, -7.0], "range": [7.4, 7.2, 7.0], "range_without_RPBE": [0.0, 0.0, 0.0]}}}, "in_rev-vdW-DF2": {"apart": {"Al(CH3CH(CH2)CH3)2Cl*": "Al to 1 Al and 1 Rh; Cl to 1 Al and 1 Rh", "Al(CH3CH(CH2)CH3)Cl*": "Al to 2 Al and 2 Rh; Cl to 1 Al", "CH3CH(CH2)CH3*": "C to 1 Rh"}, "along_the_path": {"before": {"eV_against_the_top_on_the_structures_mesh": -0.12, "parting_Al1–C15_Å": 2.28, "bonded": "Al to 2 Al and 2 Rh; C to 1 Rh; Cl to 1 Al"}, "top": {"eV_against_the_top_on_the_structures_mesh": 0.0, "parting_Al1–C15_Å": 2.92, "bonded": "Al to 2 Al and 2 Rh; C to 1 Rh; Cl to 1 Al"}, "after": {"eV_against_the_top_on_the_structures_mesh": -0.26, "parting_Al1–C15_Å": 4.73, "bonded": "Al to 1 Rh; C to 1 Al and 2 Rh"}}, "at_the_top": {"bonds_to_the_slab_Å": {"Al1–Rh(s)": [2.45, 2.67], "Al1–Al(s)": [2.81, 3.08], "C15–Rh(s)": [2.26], "Cl28–Al(s)": [2.54]}, "own_bonds_Å": {"Al1–C2": 1.99, "C2–C5": 1.54, "C5–C7": 1.53, "C5–C11": 1.53, "C15–C18": 1.54, "C18–C20": 1.53, "C18–C24": 1.52, "Al1–Cl28": 2.3}, "bader_charge_e": 0.13, "bader_charges_e": {"Al1": 1.98, "C2": -0.66, "C5": 0.08, "C7": 0.03, "C11": 0.02, "C15": -0.24, "C18": 0.06, "C20": 0.02, "C24": 0.02, "Cl28": -0.84}, "work_function_eV": {"clean": 5.02, "with_it": 4.75}, "d_band_centre_of_the_bonded_atoms_when_clean_eV": -1.62, "largest_move_of_a_slab_atom_Å": 0.3, "wavenumbers_cm-1": "98i 23 38 50 57 68 74 89 107 121 130 147 153 192 206 220 237 246 264 295 328 341 353 378 399 417 517 586 631 661 798 802 887 894 912 927 939 943 990 996 1046 1058 1135 1140 1147 1150 1171 1188 1259 1290 1306 1327 1345 1345 1360 1363 1372 1382 1424 1426 1432 1436 1443 1447 1448 1449 2679 2721 2824 2880 2903 2919 2921 2923 2924 2963 2980 2986 2987 2991 2994 2997 3000 3007", "structure_Å": "Al1 0.00 0.00 2.00; C2 -0.16 -1.23 3.55; H3 0.03 -0.68 4.49; H4 0.64 -1.99 3.46; C5 -1.52 -1.96 3.64; H6 -1.72 -2.44 2.66; C7 -1.47 -3.07 4.69; H8 -2.41 -3.63 4.72; H9 -0.65 -3.78 4.48; H10 -1.29 -2.65 5.69; C11 -2.67 -1.00 3.91; H12 -2.79 -0.25 3.11; H13 -2.51 -0.45 4.86; H14 -3.63 -1.55 4.00; C15 2.61 1.31 2.12; H16 1.81 1.52 2.86; H17 3.06 2.32 1.98; C18 3.69 0.45 2.81; H19 4.47 0.13 2.06; C20 4.46 1.31 3.82; H21 4.92 2.18 3.34; H22 3.78 1.67 4.61; H23 5.26 0.72 4.31; C24 3.19 -0.83 3.45; H25 4.02 -1.40 3.90; H26 2.46 -0.61 4.24; H27 2.71 -1.50 2.71; Cl28 -0.93 2.01 2.62; Al(s) 1.58 -1.69 -0.04; Al(s) -0.92 1.85 0.09; Rh(s) 1.65 0.91 0.11; Rh(s) -0.85 -0.76 -0.17"}}, "notes": ["Whatever has over nine atoms other than H is in a wider cell than the rest. Each energy is taken against its own cell's clean slab.", "No barrier was sought between the gas and its adsorbed state."], "run_times": ["a search for a fragment's poses with the learned potential PET-MAD (140 atoms): 1,026 s on 16 vCPUs (AMD EPYC).", "a search for a step's saddles with the learned potential PET-MAD (140 atoms): 1,964 s on 16 vCPUs (AMD EPYC).", "rev-vdW-DF2 search for a saddle and its ends in our DFT code, with the learned potential PET-MAD choosing the steps, 2 runs (140 atoms): 1,756 to 2,076 s each on 16 vCPUs (Intel Xeon).", "rev-vdW-DF2 relaxation of a slab in our DFT code (112 atoms): 67 s on 16 vCPUs (AMD EPYC).", "rev-vdW-DF2 single point on a slab in our DFT code, with a search for lower electronic states, 3 runs (112 to 140 atoms): 45 to 1,158 s each on 16 vCPUs (AMD EPYC, Intel Xeon).", "r²SCAN+rVV10 single point on a slab in our DFT code, with a search for lower electronic states, 2 runs (112 to 140 atoms): 139 to 196 s each on 16 vCPUs (AMD EPYC).", "optB88-vdW single point on a slab in our DFT code, with a search for lower electronic states, 2 runs (112 to 140 atoms): 38 to 99 s each on 16 vCPUs (AMD EPYC, Intel Xeon).", "RPBE single point on a slab in our DFT code, with a search for lower electronic states, 2 runs (112 to 140 atoms): 48 to 96 s each on 16 vCPUs (AMD EPYC, Intel Xeon).", "searches for saddles and their ends with a learned potential, and not DFT (140 atoms): 34 s on one shared H100.", "rev-vdW-DF2 force constants of an adsorbate by finite differences in our DFT code, 5 runs (140 atoms): 1,230 to 2,359 s each on 16 vCPUs (AMD EPYC, Intel Xeon)."]}